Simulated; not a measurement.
{"formula": "BaSrIn2", "space_group": "Pmm2", "property": "relaxed structure and formation energy", "method": {"name": "r²SCAN", "program": "dft", "known_error": "On alloys and other crystals with few anions or none in our tests, it missed measured formation enthalpies by 0.05 eV per atom and volumes by 1.5% on average. Its competing phases and elements may have used any of our builds. Put on one zero, their energies agreed within 0.13 meV per atom in nine of ten, but about one magnetic run in fifty ended in another state."}, "notes": ["A learned potential took the relaxation's first steps, and DFT finished it. No distortion of lower symmetry was looked for, except any that an order of spins or orbitals brings, so the crystal may be unstable against one.", "The hull is built from a list of measured and predicted phases of these elements, in the same method. Most of those were relaxed by a learned potential and then loosely by DFT, which in a few left the potential's cell as it was.", "The states at the Fermi level are averaged over about 0.1 eV.", "A label such as In1 counts that element's sites, in the structure's order.", "The formation energy is relative to bcc Ba, fcc Sr (ferromagnetic in r²SCAN, unlike the real metal; the moments lower that metal by about 8 meV per Sr atom) and tetragonal In."], "values": {"formation_energy_eV_per_atom": -0.527, "energy_above_hull_meV_per_atom": 45, "cohesive_energy_eV_per_atom": 2.68, "band_gap_eV": 0.0, "states_at_fermi_level_per_eV_per_atom": 0.46, "unenhanced_sommerfeld_coefficient_mJ_per_K2_per_mol_of_atoms": 1.08, "density_g_per_cm3": 5.34, "volume_Å3_per_atom": 35.35, "magnetic_order": "none", "dimensions_of_bonding": 3, "is_polar": true, "nearest_neighbours_Å": {"In–In": 3.47, "Sr–In": 3.47, "Ba–In": 3.56}, "neighbours": {"Ba": "8 In (4 at 3.56, 2 at 3.57 and 2 at 3.84 Å), 2 Sr at 3.76 Å and 2 Ba at 4.14 Å", "Sr": "8 In (2 at 3.47, 4 at 3.53 and 2 at 3.96 Å), 2 Ba at 3.76 Å and 2 Sr at 4.14 Å", "In1": "2 In at 3.47 Å, 4 Sr at 3.53 Å and 4 Ba (2 at 3.57 and 2 at 3.84 Å)", "In2": "4 Sr (2 at 3.47 and 2 at 3.96 Å), 2 In at 3.47 Å and 4 Ba at 3.56 Å"}, "lowest_mixture_of_other_formulas": [{"formula": "BaIn", "space_group": "Cmcm", "share_of_atoms": 0.5, "formation_energy_eV_per_atom": -0.579, "structure_is_from": "the Materials Project"}, {"formula": "SrIn", "space_group": "Fdd2", "share_of_atoms": 0.5, "formation_energy_eV_per_atom": -0.564, "structure_is_from": "the Materials Project"}], "energy_above_that_mixture_meV_per_atom": 45}, "structure": {"cell": {"a": 4.143, "b": 5.55, "c": 6.149}, "sites": [["Ba", "1a", 0, 0, 0], ["Sr", "1b", 0, 0.5, 0.413], ["In", "1c", 0.5, 0, 0.5263], ["In", "1d", 0.5, 0.5, 0.8647]], "relaxed_in": "r²SCAN", "before_relaxation": {"source": "a calculated one from the Alexandria database", "space_group": "Pmm2", "cell": {"a": 4.155, "b": 5.676, "c": 6.106}, "sites": [["Ba", "1a", 0, 0, 0], ["Sr", "1b", 0, 0.5, 0.422], ["In", "1c", 0.5, 0, 0.5227], ["In", "1d", 0.5, 0.5, 0.8827]]}}, "notes_on_the_results": {"notes": ["Another structure of this formula, one from Alexandria in space group P4/mmm, lies 16 meV per atom below the crystal. That structure has a formation energy of −0.543 eV per atom and 35.9 Å³ per atom, and is listed with 4 atoms in its primitive cell. On its own mesh of k-points, that structure's gap is zero in r²SCAN.", "No moments survive from a start with parallel spins."]}, "run_times": {"relaxation_and_ground_state": ["The learned potential PET-MAD, first guess at the structure, which DFT may not use (4 atoms): 14 s on 4 vCPUs (AMD EPYC).", "r²SCAN single point, 3 runs (4 atoms): from 10 s (72 k-points, spin-polarised) to 13 s (240 k-points, light settings) on 4 vCPUs, summing to 36 s.", "r²SCAN relaxation (4 atoms, 280 k-points, 8 steps): 37 s on 4 vCPUs (Intel Xeon).", "r²SCAN relaxation (4 atoms, 1,512 k-points, 6 steps): 17 s on 16 vCPUs (AMD EPYC).", "r²SCAN single point with band energies (4 atoms, 336 k-points, bands at 270 k-points): 50 s on 4 vCPUs (Intel Xeon).", "Together these used 14 vCPU-minutes."]}}